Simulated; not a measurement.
{"formula": "Sc2Ni2Ga", "space_group": "Cmmm", "property": "optical response and colour of a metal", "method": {"name": "r²SCAN", "program": "dft", "known_error": "In our tests on 21 metals, its reflectance near 633 nm missed the measured one by 4 percentage points in the median, but by 19 to 28 in copper, TiN and AuAl₂, and in an earlier test by 38 in VN."}, "notes": ["The spectrum is that of independent particles, without local fields or spin–orbit coupling. The free electrons' damping isn't calculated, but taken as 0.1 eV. The transitions between bands are smeared by 0.1 eV, and their lifetimes, which would smooth peaks and dips, are left out.", "A reflectance is a flat surface's at normal incidence, and the colour is that of its mirror reflection in daylight. They and ε are means over polarisations. The film is free-standing and has that mean ε, and the sunlight is AM1.5G. The sphere is far smaller than the wavelength, and a value for a range is a mean over photon energy.", "The lowest plasmon is taken as the first energy at which ε₁ rises through zero with an ε₂ under 2, or under 5 if that zero is sharp. The strongest peak of energy loss can lie far higher. Over 8 eV ε₁ often grazes zero, so the plasmon can be many eV wide, and another zero could have counted. Its energy hasn't been tested against measurement."], "caution": "The crystal's structure or ground state is in some doubt; see the notes after the results.", "structure": {"cell": {"a": 3.678, "b": 13.072, "c": 3.334}, "sites": [["Sc", "4i", 0, 0.1305, 0], ["Ni", "4j", 0, 0.3073, 0.5], ["Ga", "2c", 0.5, 0, 0.5]], "relaxed_in": "r²SCAN", "starting_structure": "a calculated one from the Alexandria database"}, "values": {"unscreened_plasma_energy_of_free_electrons_eV": 4.74, "least_unscreened_plasma_energy_over_polarisations_eV": 2.77, "polarisation_of_plasmon_and_onset": "along a", "lowest_plasmon_eV": 14.21, "interband_onset_eV": null, "reflectance_percent": {"450 nm": 49, "550 nm": 53, "633 nm": 57, "650 nm": 58}, "permittivity_at_633_nm": {"ε1": -4.1, "ε2": 16}, "interband_ε2": {"0.5 eV": 59, "0.75 eV": 43, "1 eV": 28, "1.25 eV": 24, "1.5 eV": 27, "2 eV": 16, "3 eV": 13, "5 eV": 7.9}, "plasmonic_quality_−ε1/ε2_at_633_nm": 0.26, "colour_CIELAB": {"L*": 78, "a*": 2, "b*": 4, "C*": 4}, "sunlight_absorbed_by_an_opaque_piece_percent": 40, "daylight_through_a_10_nm_film_percent": 28, "width_of_hyperbolic_range_eV": 0.0, "absorption_of_a_small_sphere_in_water_um2_per_um3": {"400 to 700 nm": 17, "700 to 1350 nm": 5.4}, "mean_interband_ε2_from_800_to_2500_nm": 34}, "ground_state": {"method": "r²SCAN", "program": "dft", "energy_above_hull_meV_per_atom": 51, "magnetic_order": "none"}, "notes_on_the_results": {"notes": ["The free electrons' plasma energy is 4.74 eV (5.7 along a, 2.8 along b and 5.3 along c). The plasmon is given for light polarised along a, where the crystal conducts best. That polarisation's ε₁ first rises through zero at 2.42 eV, but with an ε₂ of 16 that is too damped to count as a plasmon. The lowest zero that is sharp, or has little loss, is the plasmon at 14.21 eV.", "For light polarised along a, the ε₂ of the transitions between bands is already over 1 at 0.3 eV, the lowest energy that is looked at, so no onset is given. A clear window, in which it stays under 1 just above the plasmon, is looked for only where the plasmon lies under 5 eV.", "At 633 nm, by axis, ε is −0.97 + 16i along a, 0.58 + 18i along b and −12 + 15i along c. Depending on the polarisation, it reflects 51% along a, 51% along b and 68% along c, a contrast of 17 points.", "The absorption of a small sphere of it in water has no strong, clear peak between 0.5 and 5 eV, but rises to 67 μm² per μm³ by 5 eV. The sphere's plasmon needs ε₁ near −3.5 and a small ε₂.", "From 2.42 eV to 3.36 eV, ε₁ is negative for one polarisation and positive for another, and that is the widest of several such stretches. But to count as hyperbolic it has to be larger in size than ε₂ in both, and no such range is 0.05 eV wide. Within that stretch it comes nearest at 3.20 eV, where ε is −3.3 + 13i along a, 0.66 + 12i along b and −0.82 + 12i along c.", "The remaining notes are on the crystal's structure and ground state.", "The crystal lies 51 meV per atom above another structure of this formula, one built by analogy with a form of Y₂Ni₂Ga, in space group Immm."]}, "run_times": {"this_property": ["r²SCAN single point with independent-particle optics (5 atoms, 792 k-points, 396-point k-mesh for the optics, 82 bands, k·p interpolation between the k-points): 72 s on 4 vCPUs (Intel Xeon)."]}}